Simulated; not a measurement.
{"formula": "MgZn2CrN4", "space_group": "Pmn2_1", "property": "infrared spectrum", "method": {"name": "r²SCAN, from the harmonic vibrations at Γ and the Born charges", "program": "dft", "known_error": "In our tests of r²SCAN on 200 measured infrared and Raman lines of 41 crystals, half of the frequencies were within 1.6% and nine in ten within 7%, soft ones worst, but no intensity was compared with a measurement."}, "notes": ["By symmetry, the optical modes are 10A2, seen in Raman spectra alone; and 13A1 + 9B1 + 13B2, seen in both Raman and infrared spectra.", "Only a few kinds of bond are examined in naming a mode's motion, so it may also stretch others.", "The lines are at their harmonic, transverse frequencies. Stability away from Γ wasn't calculated. Intensities are areas, averaged over directions and for a mole of the formula as it's written. A relative one has the largest as 100, and is null where symmetry forbids the line. Brackets give the direction of the field that is absorbed. Only the main shares of the kinetic energy are given.", "The remaining notes are on the crystal's structure and ground state.", "The gap in r²SCAN is typically 20 to 30% too narrow, by our tests."], "caution": "Some of these results are doubtful; see the notes after them.", "values": {"infrared_active_lines": 35, "strongest_line_cm-1": 738, "its_intensity_km_per_mol": 2565, "total_intensity_km_per_mol": 9924, "highest_polar_longitudinal_frequency_cm-1": 869, "lines": [{"frequency_cm-1": 107, "symmetry": "A2", "relative_intensity": null, "raman_active": true, "kinetic_energy": "Zn 90%"}, {"frequency_cm-1": 134, "symmetry": "A1 (∥ c)", "relative_intensity": 0, "raman_active": true, "kinetic_energy": "Zn 75%"}, {"frequency_cm-1": 136, "symmetry": "A2", "relative_intensity": null, "raman_active": true, "kinetic_energy": "Zn 86%"}, {"frequency_cm-1": 152, "symmetry": "B1 (∥ a)", "relative_intensity": 0, "raman_active": true, "kinetic_energy": "Zn 92%"}, {"frequency_cm-1": 165, "symmetry": "B2 (∥ b)", "relative_intensity": 0, "raman_active": true, "kinetic_energy": "Zn 81%"}, {"frequency_cm-1": 170, "symmetry": "A2", "relative_intensity": null, "raman_active": true, "kinetic_energy": "Mg 31%, Cr 28%, N 27%"}, {"frequency_cm-1": 175, "symmetry": "A2", "relative_intensity": null, "raman_active": true, "kinetic_energy": "Zn 92%"}, {"frequency_cm-1": 175, "symmetry": "A1 (∥ c)", "relative_intensity": 0, "raman_active": true, "kinetic_energy": "Zn 79%"}, {"frequency_cm-1": 175, "symmetry": "B1 (∥ a)", "relative_intensity": 0, "raman_active": true, "kinetic_energy": "Zn 83%"}, {"frequency_cm-1": 186, "symmetry": "B2 (∥ b)", "relative_intensity": 2, "raman_active": true, "kinetic_energy": "Zn 74%"}, {"frequency_cm-1": 192, "symmetry": "B1 (∥ a)", "relative_intensity": 1, "raman_active": true, "kinetic_energy": "Zn 57%, Cr 19%"}, {"frequency_cm-1": 225, "symmetry": "A1 (∥ c)", "relative_intensity": 5, "raman_active": true, "kinetic_energy": "Zn 44%, Mg 23%, Cr 18%"}, {"frequency_cm-1": 227, "symmetry": "B2 (∥ b)", "relative_intensity": 0, "raman_active": true, "kinetic_energy": "Mg 35%, Cr 28%, N 19%"}, {"frequency_cm-1": 248, "symmetry": "A1 (∥ c)", "relative_intensity": 2, "raman_active": true, "kinetic_energy": "Mg 36%, Cr 26%, Zn 20%"}, {"frequency_cm-1": 261, "symmetry": "B2 (∥ b)", "relative_intensity": 9, "raman_active": true, "kinetic_energy": "Zn 52%, Cr 18%, N 17%"}, {"frequency_cm-1": 304, "symmetry": "A1 (∥ c)", "relative_intensity": 10, "raman_active": true, "kinetic_energy": "Mg 50%, Cr 25%, N 15%"}, {"frequency_cm-1": 304, "symmetry": "B2 (∥ b)", "relative_intensity": 9, "raman_active": true, "kinetic_energy": "Mg 55%, Cr 24%, N 15%"}, {"frequency_cm-1": 316, "symmetry": "A1 (∥ c)", "relative_intensity": 13, "raman_active": true, "kinetic_energy": "Mg 38%, Cr 25%, N 21%"}, {"frequency_cm-1": 329, "symmetry": "B1 (∥ a)", "relative_intensity": 24, "raman_active": true, "kinetic_energy": "Mg 42%, N 28%, Cr 21%"}, {"frequency_cm-1": 334, "symmetry": "B2 (∥ b)", "relative_intensity": 1, "raman_active": true, "kinetic_energy": "Mg 47%, Cr 27%"}, {"frequency_cm-1": 339, "symmetry": "A2", "relative_intensity": null, "raman_active": true, "kinetic_energy": "Cr 40%, Mg 32%, N 29%"}, {"frequency_cm-1": 417, "symmetry": "A2", "relative_intensity": null, "raman_active": true, "kinetic_energy": "N 89%", "motion": "turns CrN₄ groups"}, {"frequency_cm-1": 437, "symmetry": "B2 (∥ b)", "relative_intensity": 2, "raman_active": true, "kinetic_energy": "N 86%", "motion": "turns CrN₄ groups"}, {"frequency_cm-1": 444, "symmetry": "A1 (∥ c)", "relative_intensity": 0, "raman_active": true, "kinetic_energy": "N 86%", "motion": "turns CrN₄ groups"}, {"frequency_cm-1": 474, "symmetry": "A2", "relative_intensity": null, "raman_active": true, "kinetic_energy": "N 71%, Mg 29%", "motion": "turns CrN₄ groups"}, {"frequency_cm-1": 475, "symmetry": "B1 (∥ a)", "relative_intensity": 0, "raman_active": true, "kinetic_energy": "N 75%, Mg 19%", "motion": "turns CrN₄ groups"}, {"frequency_cm-1": 486, "symmetry": "B1 (∥ a)", "relative_intensity": 0, "raman_active": true, "kinetic_energy": "N 99%", "motion": "turns CrN₄ groups"}, {"frequency_cm-1": 503, "symmetry": "A1 (∥ c)", "relative_intensity": 11, "raman_active": true, "kinetic_energy": "N 82%", "motion": "bends CrN₄ groups"}, {"frequency_cm-1": 503, "symmetry": "B1 (∥ a)", "relative_intensity": 4, "raman_active": true, "kinetic_energy": "N 87%", "motion": "bends CrN₄ groups"}, {"frequency_cm-1": 520, "symmetry": "A2", "relative_intensity": null, "raman_active": true, "kinetic_energy": "N 95%", "motion": "bends CrN₄ groups"}, {"frequency_cm-1": 522, "symmetry": "B2 (∥ b)", "relative_intensity": 2, "raman_active": true, "kinetic_energy": "N 86%", "motion": "bends CrN₄ groups"}, {"frequency_cm-1": 528, "symmetry": "A1 (∥ c)", "relative_intensity": 0, "raman_active": true, "kinetic_energy": "N 88%", "motion": "bends CrN₄ groups"}, {"frequency_cm-1": 533, "symmetry": "B2 (∥ b)", "relative_intensity": 15, "raman_active": true, "kinetic_energy": "N 86%", "motion": "bends CrN₄ groups"}, {"frequency_cm-1": 544, "symmetry": "A2", "relative_intensity": null, "raman_active": true, "kinetic_energy": "N 95%", "motion": "bends CrN₄ groups"}, {"frequency_cm-1": 545, "symmetry": "A1 (∥ c)", "relative_intensity": 1, "raman_active": true, "kinetic_energy": "N 94%", "motion": "bends CrN₄ groups"}, {"frequency_cm-1": 550, "symmetry": "B1 (∥ a)", "relative_intensity": 0, "raman_active": true, "kinetic_energy": "N 95%", "motion": "bends CrN₄ groups"}, {"frequency_cm-1": 550, "symmetry": "B2 (∥ b)", "relative_intensity": 4, "raman_active": true, "kinetic_energy": "N 91%", "motion": "bends CrN₄ groups"}, {"frequency_cm-1": 709, "symmetry": "B1 (∥ a)", "relative_intensity": 88, "raman_active": true, "kinetic_energy": "N 69%, Cr 31%", "motion": "stretches Cr–N antisymmetrically"}, {"frequency_cm-1": 718, "symmetry": "A1 (∥ c)", "relative_intensity": 1, "raman_active": true, "kinetic_energy": "N 69%, Cr 30%", "motion": "stretches Cr–N antisymmetrically"}, {"frequency_cm-1": 738, "symmetry": "A1 (∥ c)", "relative_intensity": 100, "raman_active": true, "kinetic_energy": "N 72%, Cr 28%", "motion": "stretches Cr–N antisymmetrically"}, {"frequency_cm-1": 766, "symmetry": "B2 (∥ b)", "relative_intensity": 72, "raman_active": true, "kinetic_energy": "N 74%, Cr 26%", "motion": "stretches Cr–N antisymmetrically"}, {"frequency_cm-1": 780, "symmetry": "A2", "relative_intensity": null, "raman_active": true, "kinetic_energy": "N 73%, Cr 26%", "motion": "stretches Cr–N antisymmetrically"}, {"frequency_cm-1": 785, "symmetry": "B2 (∥ b)", "relative_intensity": 6, "raman_active": true, "kinetic_energy": "N 75%, Cr 25%", "motion": "stretches Cr–N antisymmetrically"}, {"frequency_cm-1": 847, "symmetry": "B2 (∥ b)", "relative_intensity": 0, "raman_active": true, "kinetic_energy": "N 99%", "motion": "stretches Cr–N symmetrically"}, {"frequency_cm-1": 854, "symmetry": "A1 (∥ c)", "relative_intensity": 0, "raman_active": true, "kinetic_energy": "N 100%", "motion": "stretches Cr–N symmetrically"}]}, "structure": {"cell": {"a": 6.428, "b": 5.511, "c": 5.2}, "sites": [["Mg", "2a", 0, 0.1554, 0], ["Zn", "4b", 0.2466, 0.3306, 0.4927], ["Cr", "2a", 0, 0.8231, 0.4938], ["N", "2a", 0, 0.1247, 0.5963], ["N", "2a", 0, 0.8127, 0.1623], ["N", "4b", 0.223, 0.6769, 0.6069]], "relaxed_in": "r²SCAN", "starting_structure": "a calculated one from the Alexandria database"}, "ground_state": {"method": "r²SCAN", "program": "dft", "energy_above_hull_meV_per_atom": 0, "magnetic_order": "none"}, "notes_on_the_results": {"notes": ["The second strongest line, at 709 cm⁻¹, is 88% as strong as the strongest, so a small error could make them change places.", "The Born charges, as means over directions and each element's atoms, are 2.22 for Mg, 2.28 for Zn, 3.65 for Cr and −2.61 for N. A line's dipole needn't follow from the mean Born charges, since their principal values run from 1.60 to 2.67 for Mg and from −5.32 to −1.03 for N."]}, "run_times": {"this_property": ["r²SCAN DFPT Γ-point phonons, permittivity and Born charges with their ground state (16 atoms, 96 k-points, further k-points of its own for the field's response): 42 s on 16 vCPUs (AMD EPYC)."]}}